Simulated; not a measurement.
{"formula": "SrPdAl3", "space_group": "Pnma", "property": "plasma frequency and Fermi velocity", "method": {"name": "r²SCAN", "program": "The DFT code and BoltzTraP2 26.3.1", "known_error": "In our tests on 28 metals, its plasma frequencies missed the measured ones by 13% in the median and were mostly too high, most of all in the magnets Fe and FeSn, at 1.7 and 2.6 times the measured."}, "notes": ["BoltzTraP2 interpolated the bands from 1616 irreducible k-points. The sums over the Fermi surface are at 300 K, without spin–orbit coupling. The plasma frequency is Drude's, unscreened. All electrons are taken to have one mean free path λ, which isn't calculated. Correlations that make electrons heavier are left out."], "caution": "The crystal's structure or ground state is in some doubt; see the notes after the results.", "structure": {"cell": {"a": 8.435, "b": 4.28, "c": 11.359}, "sites": [["Sr", "4c", 0.1791, 0.25, 0.0086], ["Pd", "4c", 0.1114, 0.25, 0.3599], ["Al", "4c", 0.0555, 0.25, 0.5876], ["Al", "4c", 0.3521, 0.25, 0.7261], ["Al", "4c", 0.3844, 0.25, 0.2737]], "relaxed_in": "r²SCAN", "starting_structure": "a calculated one from the Alexandria database"}, "values": {"plasma_frequency_eV": 3.55, "rms_fermi_velocity_1e5_m_per_s": 5.4, "resistivity_times_mean_free_path_1e-16_ohm_m2": 22.7, "lowest_plasma_frequency_eV": 2.69, "highest_plasma_frequency_eV": 4.54, "resistivity_times_mean_free_path_along_best_axis_1e-16_ohm_m2": 14.9, "resistivity_times_mean_free_path_along_worst_axis_1e-16_ohm_m2": 33.2}, "ground_state": {"method": "r²SCAN", "program": "dft", "energy_above_hull_meV_per_atom": 45, "magnetic_order": "none"}, "notes_on_the_results": {"notes": ["The plasma frequency is 4.54 eV along b, 3.14 along a and 2.69 along c, with a root mean square of 3.55. On their own k-mesh, these sums have 0.34 states per eV and atom at the Fermi level.", "The resistivity times λ is 14.9 × 10⁻¹⁶ Ω m² along b, 28.6 along a and 33.2 along c, with a harmonic mean of 22.7.", "The remaining notes are on the crystal's structure and ground state.", "Another structure of this formula, one built by analogy with a form of SrPdGa₃, in space group Cmcm, lies 32 meV per atom below the crystal."]}, "run_times": {"this_property": ["r²SCAN single point with band energies, 10 runs (20 atoms, 120 k-points): from 23 s (bands at 40 k-points) to 78 s (bands at 808 k-points) on 16 vCPUs (Intel Xeon), summing to 6.5 min.", "BoltzTraP2, band interpolation and Boltzmann transport, 5 runs (20 atoms, 12 bands): from 4 s (40 irreducible k-points) to 15 s (1,616 irreducible k-points) on 4 vCPUs (AMD EPYC), summing to 34 s.", "Together these used 1.8 vCPU-hours."]}}